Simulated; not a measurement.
{"formula": "Sr3Ti2O7", "space_group": "I4/mmm", "property": "the gap and the moments in a hybrid functional", "method": {"name": "a hybrid functional, starting from the crystal as relaxed in r²SCAN", "program": "dft", "settings": {"hybrid": "PBE0"}, "run_in": "PBE0", "as_run": ["The DFT code calculated the crystal as relaxed in r²SCAN, with no atom moved, in PBE0, which has 25% exact exchange at every range, with the rest of exchange and correlation from PBE."], "in_general": "Bands and any moments are made self-consistent in the hybrid from the ground state's magnetic order, with atoms held and without spin–orbit coupling. The less a crystal screens, the more exact exchange it needs. In our tests against 125 nonmagnetic solids' measured gaps, HSE06 was mostly nearer where PBE0 gave under 5 eV, which averaged 0.5 too wide. PBE0 was nearer above. Beyond 6.5 eV both fell short. The DFT code gives the levels and the moments, and our own scripts find the band edges among them."}, "notes": ["The DFT code calculated the crystal as relaxed in r²SCAN, with no atom moved, in PBE0, which has 25% exact exchange at every range, with the rest of exchange and correlation from PBE."], "structure": {"cell": {"a": 3.902, "c": 20.343}, "sites": [["Sr", "2a", 0, 0, 0], ["Sr", "4e", 0, 0, 0.1843], ["Ti", "4e", 0, 0, 0.4024], ["O", "2b", 0, 0, 0.5], ["O", "4e", 0, 0, 0.3064], ["O", "8g", 0, 0.5, 0.0961]], "relaxed_in": "r²SCAN", "starting_structure": "a measured one from the Crystallography Open Database"}, "values": {"band_gap_by_PBE0_in_eV": 4.18}, "notes_on_the_results": {"notes": ["Band gap (PBE0): 4.18 eV, indirect, from the zone-boundary point k = (0.5, 0.5, 0) to Γ. The least direct gap is 4.46 eV, at Γ. r²SCAN's own gap is 2.35 eV, and its least direct gap is 2.62 eV. Here k is in the reciprocal axes of the conventional cell."]}, "run_times": {"this_calculation": ["PBE0 single point with band energies (12 atoms, 64 k-points, bands at 4 k-points): 33 s on 16 vCPUs (Intel Xeon)."]}}